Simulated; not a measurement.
{"formula": "Ca3Rh7Zn2", "space_group": "R-3m", "property": "optical response and colour of a metal", "method": {"name": "r²SCAN", "program": "dft", "known_error": "In our tests on 21 metals, its reflectance near 633 nm missed the measured one by 4 percentage points in the median, but by 19 to 28 in copper, TiN and AuAl₂, and in an earlier test by 38 in VN."}, "notes": ["The spectrum is that of independent particles, without local fields or spin–orbit coupling. The free electrons' damping isn't calculated, but taken as 0.1 eV. The transitions between bands are smeared by 0.1 eV, and their lifetimes, which would smooth peaks and dips, are left out.", "A reflectance is a flat surface's at normal incidence, and the colour is that of its mirror reflection in daylight. They and ε are means over polarisations. The film is free-standing and has that mean ε, and the sunlight is AM1.5G. The sphere is far smaller than the wavelength, and a value for a range is a mean over photon energy.", "The lowest plasmon is taken as the first energy at which ε₁ rises through zero with an ε₂ under 2, or under 5 if that zero is sharp. The strongest peak of energy loss can lie far higher. Over 8 eV ε₁ often grazes zero, so the plasmon can be many eV wide, and another zero could have counted. Its energy hasn't been tested against measurement."], "values": {"unscreened_plasma_energy_of_free_electrons_eV": 3.26, "least_unscreened_plasma_energy_over_polarisations_eV": 1.81, "polarisation_of_plasmon_and_onset": "across c", "lowest_plasmon_eV": 9.75, "interband_onset_eV": null, "reflectance_percent": {"450 nm": 64, "550 nm": 65, "633 nm": 70, "650 nm": 70}, "permittivity_at_633_nm": {"ε1": -14, "ε2": 24}, "interband_ε2": {"0.5 eV": 78, "0.75 eV": 62, "1 eV": 66, "1.25 eV": 57, "1.5 eV": 35, "2 eV": 23, "3 eV": 10, "5 eV": 5.3}, "plasmonic_quality_−ε1/ε2_at_633_nm": 0.57, "colour_CIELAB": {"L*": 85, "a*": 2, "b*": 2, "C*": 3}, "sunlight_absorbed_by_an_opaque_piece_percent": 31, "daylight_through_a_10_nm_film_percent": 20, "width_of_hyperbolic_range_eV": 0.0, "absorption_of_a_small_sphere_in_water_um2_per_um3": {"400 to 700 nm": 16, "700 to 1350 nm": 3.1}, "mean_interband_ε2_from_800_to_2500_nm": 59}, "structure": {"cell": {"a": 5.346, "c": 24.859}, "sites": [["Ca", "3a", 0, 0, 0], ["Ca", "6c", 0, 0, 0.1401], ["Rh", "3b", 0, 0, 0.5], ["Rh", "18h", 0.1642, 0.8358, 0.2508], ["Zn", "6c", 0, 0, 0.3348]], "relaxed_in": "r²SCAN", "starting_structure": "a calculated one from the Alexandria database"}, "ground_state": {"method": "r²SCAN", "program": "dft", "energy_above_hull_meV_per_atom": 11, "magnetic_order": "none"}, "notes_on_the_results": {"notes": ["The free electrons' plasma energy is 3.26 eV (3.8 across c and 1.8 along c). The plasmon is given for light polarised across c, where the crystal conducts best. That polarisation's ε₁ first rises through zero at 9.13 eV, but with an ε₂ of 2.0 that is too damped to count as a plasmon. With such a loss a zero counts only if its width is under a fifth of its energy, and this one's width is 4.68 eV. The lowest zero that is sharp, or has little loss, is the plasmon at 9.75 eV.", "For light polarised across c, the ε₂ of the transitions between bands is already over 1 at 0.3 eV, the lowest energy that is looked at, so no onset is given. A clear window, in which it stays under 1 just above the plasmon, is looked for only where the plasmon lies under 5 eV.", "The absorption of a small sphere of it in water has no strong, clear peak between 0.5 and 5 eV, but rises to 97 μm² per μm³ by 5 eV. The sphere's plasmon needs ε₁ near −3.5 and a small ε₂.", "From 0.3 eV, the lowest energy that is looked at, to 1.23 eV, ε₁ is negative for one polarisation and positive for another. But to count as hyperbolic it has to be larger in size than ε₂ in both, and no such range is 0.05 eV wide. Within that stretch it comes nearest at 0.38 eV, where ε is −46 + 135i across c and 20 + 58i along c."]}, "run_times": {"this_property": ["r²SCAN single point with independent-particle optics (12 atoms, 320 k-points, 199 bands, k·p interpolation between the k-points): 2.5 min on 4 vCPUs (AMD EPYC)."]}}